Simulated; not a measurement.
{"formula": "In4Te3", "space_group": "Pnnm", "property": "the gap and the moments in a hybrid functional", "method": {"name": "a hybrid functional, starting from the crystal as relaxed in r²SCAN+rVV10", "program": "dft", "settings": {"hybrid": "r2SCANh"}, "run_in": "r²SCANh", "as_run": ["The DFT code calculated the crystal as relaxed in r²SCAN+rVV10, with no atom moved, in r²SCANh, which has 10% exact exchange at every range, with the rest of exchange and correlation from r²SCAN."], "in_general": "Bands and any moments are made self-consistent in the hybrid from the ground state's magnetic order, with atoms held and without spin–orbit coupling. The less a crystal screens, the more exact exchange it needs. In our tests against 125 nonmagnetic solids' measured gaps, HSE06 was mostly nearer where PBE0 gave under 5 eV, which averaged 0.5 too wide. PBE0 was nearer above. Beyond 6.5 eV both fell short. The DFT code gives the levels and the moments, and our own scripts find the band edges among them.", "caveats": ["Spin–orbit coupling, which is left out, may narrow this gap. In our tests on 257 tellurides, pooled over methods from PBE and r²SCAN to hybrids and G₀W₀, it took 0.2 eV off the gap in the median, and up to 0.6."]}, "notes": ["The DFT code calculated the crystal as relaxed in r²SCAN+rVV10, with no atom moved, in r²SCANh, which has 10% exact exchange at every range, with the rest of exchange and correlation from r²SCAN."], "values": {"band_gap_by_r²SCANh_in_eV": 0.65}, "structure": {"cell": {"a": 12.838, "b": 15.713, "c": 4.454}, "sites": [["In", "4g", 0.0257, 0.1852, 0], ["In", "4g", 0.1063, 0.4292, 0], ["In", "4g", 0.1456, 0.0375, 0], ["In", "4g", 0.1554, 0.7145, 0], ["Te", "4g", 0.3525, 0.4241, 0], ["Te", "4g", 0.3598, 0.0961, 0], ["Te", "4g", 0.3628, 0.7758, 0]], "relaxed_in": "r²SCAN+rVV10", "starting_structure": "a measured one from the Crystallography Open Database"}, "notes_on_the_results": {"notes": ["Band gap (r²SCANh): 0.65 eV, direct, at Γ. Spin–orbit coupling, which is left out, may narrow this gap. In our tests on 257 tellurides, pooled over methods from PBE and r²SCAN to hybrids and G₀W₀, it took 0.2 eV off the gap in the median, and up to 0.6. r²SCAN+rVV10's own gap is 0.33 eV, and direct."]}, "run_times": {"this_calculation": ["r²SCANh single point (28 atoms, 10 k-points): 16 s on 32 vCPUs (AMD EPYC).", "r²SCANh single point with band energies (28 atoms, 10 k-points, bands at 5 k-points): 36 s on 32 vCPUs (AMD EPYC).", "Together these used 28 vCPU-minutes."]}}